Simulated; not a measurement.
{"formula": "Ba2In2SnBi4", "space_group": "C2/m", "property": "optical response and colour of a metal", "method": {"name": "r²SCAN+rVV10", "program": "dft", "known_error": "In our tests on 21 metals, its reflectance near 633 nm missed the measured one by 4 percentage points in the median, but by 19 to 28 in copper, TiN and AuAl₂, and in an earlier test by 38 in VN."}, "notes": ["The spectrum is that of independent particles, without local fields or spin–orbit coupling. The free electrons' damping isn't calculated, but taken as 0.1 eV. The transitions between bands are smeared by 0.1 eV, and their lifetimes, which would smooth peaks and dips, are left out.", "A reflectance is a flat surface's at normal incidence, and the colour is that of its mirror reflection in daylight. They and ε are means over polarisations. The film is free-standing and has that mean ε, and the sunlight is AM1.5G. The sphere is far smaller than the wavelength, and a value for a range is a mean over photon energy.", "The lowest plasmon is taken as the first energy at which ε₁ rises through zero with an ε₂ under 2, or under 5 if that zero is sharp. The strongest peak of energy loss can lie far higher. Over 8 eV ε₁ often grazes zero, so the plasmon can be many eV wide, and another zero could have counted. Its energy hasn't been tested against measurement."], "structure": {"cell": {"a": 17.202, "b": 5.479, "c": 6.983, "beta": 110.77}, "sites": [["Ba", "4i", 0.1312, 0, 0.6218], ["In", "4i", 0.3364, 0, 0.9843], ["Sn", "2a", 0, 0, 0], ["Bi", "4i", 0.2063, 0, 0.2108], ["Bi", "4i", 0.4893, 0, 0.7228]], "relaxed_in": "r²SCAN+rVV10", "starting_structure": "a calculated one from the Alexandria database"}, "values": {"unscreened_plasma_energy_of_free_electrons_eV": 3.55, "least_unscreened_plasma_energy_over_polarisations_eV": 1.98, "polarisation_of_plasmon_and_onset": "in the direction in which the crystal conducts best", "lowest_plasmon_eV": 10.79, "interband_onset_eV": null, "reflectance_percent": {"450 nm": 52, "550 nm": 56, "633 nm": 55, "650 nm": 55}, "permittivity_at_633_nm": {"ε1": 3.6, "ε2": 26}, "interband_ε2": {"0.5 eV": 21, "0.75 eV": 18, "1 eV": 22, "1.25 eV": 22, "1.5 eV": 23, "2 eV": 26, "3 eV": 16, "5 eV": 5.2}, "colour_CIELAB": {"L*": 79, "a*": -1, "b*": 3, "C*": 3}, "sunlight_absorbed_by_an_opaque_piece_percent": 45, "daylight_through_a_10_nm_film_percent": 19, "width_of_hyperbolic_range_eV": 0.09, "absorption_of_a_small_sphere_in_water_um2_per_um3": {"400 to 700 nm": 13, "700 to 1350 nm": 4.7}, "mean_interband_ε2_from_800_to_2500_nm": 21}, "ground_state": {"method": "r²SCAN+rVV10", "program": "dft", "energy_above_hull_meV_per_atom": 43, "magnetic_order": "none"}, "notes_on_the_results": {"notes": ["The free electrons' plasma energy is 3.55 eV (4.6 along b, 3.6 at 8° from c and 2.0 nearly perpendicular to the bc plane). The plasmon is given for light polarised in the direction in which the crystal conducts best. That polarisation's ε₁ first rises through zero at 0.83 eV, but with an ε₂ of 22 that is too damped to count as a plasmon. The lowest zero that is sharp, or has little loss, is the plasmon at 10.79 eV.", "Up to 8 eV, the mean ε₂ of the transitions between bands has a local peak of 27 at 1.9 eV. For light polarised in the direction in which the crystal conducts best, the ε₂ of the transitions between bands is already over 1 at 0.3 eV, the lowest energy that is looked at, so no onset is given. A clear window, in which it stays under 1 just above the plasmon, is looked for only where the plasmon lies under 5 eV.", "At 633 nm, by axis, ε is −1.2 + 25i at 33° from a, 3.1 + 30i along b and 8.7 + 24i at 54° from c. Depending on the polarisation, the reflectance runs from 47 to 59%, a contrast of 12 points.", "The absorption of a small sphere of it in water has no strong, clear peak between 0.5 and 5 eV, but rises to 92 μm² per μm³ by 5 eV. The sphere's plasmon needs ε₁ near −3.5 and a small ε₂.", "From 0.55 eV to 0.64 eV the crystal is hyperbolic: ε₁ is negative for one polarisation and positive for another, and in both larger in size than ε₂. The loss matters least at 0.60 eV, where ε is −31 + 24i along b and 17 + 12i nearly perpendicular to the bc plane. Its lower end is set by the positive ε₁, and just beyond it ε is 13 + 14i at 32° from a. Its upper end is set by the negative ε₁, and just beyond it ε is −21 + 22i along b."]}, "run_times": {"this_property": ["r²SCAN+rVV10 single point with independent-particle optics (9 atoms, 200 k-points, 100-point k-mesh for the optics, 154 bands, k·p interpolation between the k-points): 43 s on 16 vCPUs (AMD EPYC)."]}}